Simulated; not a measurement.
{"formula": "SrAu2InAl", "space_group": "I-4m2", "property": "optical response and colour of a metal", "method": {"name": "r²SCAN", "program": "dft", "known_error": "In our tests on 21 metals, its reflectance near 633 nm missed the measured one by 4 percentage points in the median, but by 19 to 28 in copper, TiN and AuAl₂, and in an earlier test by 38 in VN."}, "notes": ["The spectrum is that of independent particles, without local fields or spin–orbit coupling. The free electrons' damping isn't calculated, but taken as 0.1 eV. The transitions between bands are smeared by 0.1 eV, and their lifetimes, which would smooth peaks and dips, are left out.", "A reflectance is a flat surface's at normal incidence, and the colour is that of its mirror reflection in daylight. They and ε are means over polarisations. The film is free-standing and has that mean ε, and the sunlight is AM1.5G. The sphere is far smaller than the wavelength, and a value for a range is a mean over photon energy.", "r²SCAN puts the filled d bands of Au too high, so any transitions from them begin too low, in a true metal by some tenths of an eV.", "The lowest plasmon is taken as the first energy at which ε₁ rises through zero with an ε₂ under 2, or under 5 if that zero is sharp. The strongest peak of energy loss can lie far higher. Over 8 eV ε₁ often grazes zero, so the plasmon can be many eV wide, and another zero could have counted. Its energy hasn't been tested against measurement."], "structure": {"cell": {"a": 4.435, "c": 11.804}, "sites": [["Sr", "2a", 0, 0, 0], ["Au", "4e", 0, 0, 0.3819], ["In", "2c", 0, 0.5, 0.25], ["Al", "2d", 0, 0.5, 0.75]], "relaxed_in": "r²SCAN", "starting_structure": "a calculated one from the Alexandria database"}, "values": {"unscreened_plasma_energy_of_free_electrons_eV": 5.97, "least_unscreened_plasma_energy_over_polarisations_eV": 5.06, "polarisation_of_plasmon_and_onset": "across c", "lowest_plasmon_eV": 10.73, "interband_onset_eV": null, "reflectance_percent": {"450 nm": 55, "550 nm": 69, "633 nm": 65, "650 nm": 65}, "permittivity_at_633_nm": {"ε1": -10, "ε2": 19}, "interband_ε2": {"0.5 eV": 46, "0.75 eV": 21, "1 eV": 14, "1.25 eV": 25, "1.5 eV": 22, "2 eV": 18, "3 eV": 7.6, "5 eV": 4.9}, "plasmonic_quality_−ε1/ε2_at_633_nm": 0.54, "colour_CIELAB": {"L*": 86, "a*": -6, "b*": 9, "C*": 11}, "sunlight_absorbed_by_an_opaque_piece_percent": 32, "daylight_through_a_10_nm_film_percent": 28, "width_of_hyperbolic_range_eV": 0.0, "absorption_of_a_small_sphere_in_water_um2_per_um3": {"400 to 700 nm": 24, "700 to 1350 nm": 5.5}, "mean_interband_ε2_from_800_to_2500_nm": 23}, "ground_state": {"method": "r²SCAN", "program": "dft", "energy_above_hull_meV_per_atom": 63, "magnetic_order": "none"}, "notes_on_the_results": {"notes": ["The free electrons' plasma energy is 5.97 eV (6.4 across c and 5.1 along c). The plasmon is given for light polarised across c, where the crystal conducts best. That polarisation's ε₁ first rises through zero at 8.69 eV, but with an ε₂ of 2.1 that is too damped to count as a plasmon. With such a loss a zero counts only if its width is under a fifth of its energy, and this one's width is 7.27 eV. The lowest zero that is sharp, or has little loss, is the plasmon at 10.73 eV.", "Up to 8 eV, the mean ε₂ of the transitions between bands has a local peak of 27 at 1.4 eV. For light polarised across c, the ε₂ of the transitions between bands is already over 1 at 0.3 eV, the lowest energy that is looked at, so no onset is given. A clear window, in which it stays under 1 just above the plasmon, is looked for only where the plasmon lies under 5 eV.", "At 633 nm, by axis, ε is −6.8 + 19i across c and −17 + 19i along c. Depending on the polarisation, it reflects 61% across c and 73% along c, a contrast of 13 points by the unrounded values.", "The absorption of a small sphere of it in water has no strong, clear peak between 0.5 and 5 eV, but rises to 88 μm² per μm³ by 5 eV. The sphere's plasmon needs ε₁ near −3.5 and a small ε₂.", "From 1.03 eV to 1.32 eV, ε₁ is negative for one polarisation and positive for another. But to count as hyperbolic it has to be larger in size than ε₂ in both, and no such range is 0.05 eV wide. Within that stretch it comes nearest at 1.16 eV, where ε is −19 + 16i across c and 15 + 31i along c.", "The remaining notes are on the crystal's structure and ground state.", "The crystal lies 63 meV per atom above another structure of this formula, one from OQMD in space group P4/nmm."]}, "run_times": {"this_property": ["r²SCAN single point with independent-particle optics (5 atoms, 512 k-points, 73 bands, k·p interpolation between the k-points): 33 s on 4 vCPUs (AMD EPYC)."]}}